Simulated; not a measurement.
{"formula": "NbMnP", "space_group": "Pnma", "property": "surface energy and work function", "of": {"face": "(1 0 0)", "terminations": ["Nb, with Nb at 0.41 Å beneath it as cut", "Mn, with P at 0.58 Å beneath it as cut"]}, "method": {"name": "r²SCAN on a slab", "program": "dft", "known_error": "In our r²SCAN tests on four faces of Fe and Ni, work functions were 0.25 to 1.0 eV too low, and Fe's mean surface energy matched measurement; other magnets' are untested."}, "notes": ["The slab was started in the crystal's magnetic order, and no other was tried at the face.", "The surface stress is rough: in our test on one face of a metal, it went from 0.8 to 1.9 N/m with the mesh and the thickness.", "The moments are sizes, for each element's outermost atoms, however deep those lie. Each is within a sphere whose radius is about 0.4 of its atom's shortest bond, so a change in that bond at the face changes the value by that alone.", "The cut breaks 23.1 Nb–Mn (2.80 to 3.00 Å), 19.2 Nb–P (2.57 to 2.65 Å), 7.7 Mn–Mn (2.63 Å), 7.7 Mn–P (2.37 Å) and 7.7 Nb–Nb (3.35 Å) bonds per nm², for the two new faces together.", "The slab's two sides differ, so its energy and stress are their means, and any pair of numbers is in the order of the terminations.", "The slab is bare and stoichiometric. A learned potential (PET-OMat) chose its cut and starting positions, from which r²SCAN relaxed it, with its middle held. A reconstruction may have been missed, and no other thickness was tried.", "The remaining notes are on the crystal's structure and ground state.", "r²SCAN can give a metal moments that are too large, or that the real one lacks, and can choose the wrong order."], "structure": {"cell": {"a": 6.22, "b": 3.504, "c": 7.421}, "sites": [["Nb", "4c", 0.0332, 0.25, 0.1669], ["Mn", "4c", 0.1392, 0.25, 0.5611], ["P", "4c", 0.267, 0.25, 0.8678]], "relaxed_in": "r²SCAN", "starting_structure": "a calculated one from the Materials Project", "slab": {"atoms": 24, "thickness_A": 12.4, "surface_cell": {"a": 3.5, "b": 7.42, "gamma": 90.0}}}, "values": {"mean_surface_energy_J_per_m2": 2.26, "work_function_eV": [4.06, 3.79], "mean_tensile_surface_stress_averaged_over_directions_N_per_m": 1.3, "outer_atoms_move_out_from_slab_middle_A": [{"Nb": -0.15}, {"Mn": 0.02}], "moment_within_spheres_of_topmost_atoms_μB": [{"Mn": 3.49}, {"Mn": 3.55}], "their_moment_within_spheres_in_the_crystal_μB": [{"Mn": 2.48}, {"Mn": 2.48}]}, "ground_state": {"method": "r²SCAN", "program": "dft", "energy_above_hull_meV_per_atom": 0, "magnetic_order": "antiferromagnetic"}, "notes_on_the_results": {"notes": ["Another cut of this face gives 2.25 J/m², as the mean of its two sides."]}, "run_times": {"this_property": ["The learned potential PET-OMat, first guess at the structure, which DFT may not use (12 atoms): 17 s on 4 vCPUs (AMD EPYC).", "The learned potential PET-OMat, screening and relaxations of candidate slabs, 3 runs (at most 96 atoms): from 43 s (1 face) to 3.2 min (13 faces) on 16 vCPUs, summing to 4.7 min.", "r²SCAN relaxation in a fixed cell (60 atoms, 20 k-points, spin-polarised, cell with vacuum, 6 steps): 2.5 min on 16 vCPUs (Intel Xeon).", "r²SCAN single point, 2 runs (spin-polarised): 6 s (12 atoms, 1,344 k-points) and 8 s (60 atoms, 48 k-points, cell with vacuum) on one H100 GPU.", "r²SCAN relaxation in a fixed cell, 4 runs (spin-polarised, cell with vacuum): from 45 s (24 atoms, 66 k-points, 5 steps) to 3.4 min (48 atoms, 30 k-points, 6 steps) on 16 vCPUs (AMD EPYC), summing to 6.9 min.", "r²SCAN single point, 7 runs (spin-polarised): from 38 s (12 atoms, 1,296 k-points) to 2.8 min (48 atoms, 64 k-points, cell with vacuum) on 16 vCPUs (AMD EPYC), summing to 10 min.", "Together these used 6.4 vCPU-hours and 13 s of an H100.", "These runs were for 5 cuts of its faces together."]}}